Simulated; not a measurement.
{"formula": "TiS", "space_group": "P-6m2", "property": "core-level shift in X-ray photoemission", "of": {"line": "Ti 2p", "reference": "titanium, in space group 194"}, "method": {"name": "r²SCAN without spin–orbit coupling, with a core electron lifted to the Fermi level on one atom in a supercell of 54 atoms, and the valence electrons relaxed (ΔSCF). Our own script subtracts the reference crystal's result", "program": "VASP 6.6.1", "known_error": "In our tests on 43 lines of metals it missed the measured shifts by 0.3 eV on average, and Pd's and Pt's in intermetallics were about 0.6 too high."}, "notes": ["A positive shift is a higher binding energy than the reference's. The initial-state part is from the level's depth in the ground state, and the screening part is positive where the hole is screened less well than in the reference. Satellites, vibrations and surfaces are left out.", "The level's depth is from the crystal's own cell, and the screening part from two runs of the supercell with the same settings, with the hole and without. There the hole's atom is a species of its own, and the others may have softer PAW files.", "The reference was calculated at its measured structure."], "structure": {"cell": {"a": 3.266, "c": 3.212}, "sites": [["Ti", "1a", 0, 0, 0], ["S", "1d", "1/3", "2/3", 0.5]], "relaxed_in": "r²SCAN", "starting_structure": "a calculated one from the Materials Project"}, "values": {"binding_energy_from_the_fermi_level_eV": 454.33, "binding_energy_shift_eV": 0.53, "initial_state_part_eV": 0.54, "screening_part_eV": -0.01, "counted_from": "the Fermi level", "reference_counted_from": "the Fermi level"}, "ground_state": {"method": "r²SCAN", "program": "our DFT code", "energy_above_hull_meV_per_atom": 0, "magnetic_order": "none"}, "run_times": {"this_property": ["VASP, r²SCAN ground state with its core levels, 2 runs (2 atoms): 23 s (8,400 k-points) and 37 s (6,776 k-points) on 16 vCPUs.", "VASP, r²SCAN ΔSCF core-level binding energy from a ground state and a core-hole run, 2 runs (4×4×4 k-mesh): 8.3 min (36 atoms) and 11 min (54 atoms) on 16 vCPUs.", "Together these used 5.5 vCPU-hours.", "Its runs, timed or not, include those on its reference."]}}